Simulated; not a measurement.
{"formula": "Rh14IrCu", "space_group": "Amm2", "property": "electric field gradients and quadrupole couplings", "method": {"name": "r²SCAN", "program": "dft", "known_error": "These runs use's own PAW data, which differ from the ground state's."}, "notes": ["The gradients are for atoms at rest. Vzz is the tensor's principal value of largest size. A coupling is the size of eQVzz/h, for the isotope's tabulated quadrupole moment Q (Stone, IAEA, INDC(NDS)-0833, 2021). A site's number counts its element's sites in the structure's order.", "Spin–orbit coupling is left out, which can move the gradients at and beside Ir. In our tests it moved some heavy elements' by next to nothing, and Bi's in Bi₂Se₃ by over half."], "caution": "Some of these results are doubtful; see the notes after them.", "values": {"sites": {"Rh1": {"Vzz_1e21_V_per_m2": 2.0, "asymmetry": 0.78}, "Rh2": {"Vzz_1e21_V_per_m2": -1.23, "asymmetry": 0.8}, "Rh3": {"Vzz_1e21_V_per_m2": -1.21, "asymmetry": 0.51}, "Rh4": {"Vzz_1e21_V_per_m2": 0.79, "asymmetry": 0.47}, "Rh5": {"Vzz_1e21_V_per_m2": 1.15, "asymmetry": 0.66}, "Rh6": {"Vzz_1e21_V_per_m2": -3.74, "asymmetry": 0.37}, "Rh7": {"Vzz_1e21_V_per_m2": -1.28, "asymmetry": 0.84}, "Ir": {"Vzz_1e21_V_per_m2": -1.77, "asymmetry": 0.37, "Vzz_axis": "along b (towards a neighbouring Cu)", "isotope": "191Ir", "quadrupole_coupling_size_MHz": 34.9, "highest_NQR_line_MHz": 17.8}, "Cu": {"Vzz_1e21_V_per_m2": -1.03, "asymmetry": 0.03, "isotope": "63Cu", "quadrupole_coupling_size_MHz": 5.47, "highest_NQR_line_MHz": 2.73}}}, "structure": {"cell": {"a": 8.749, "b": 5.367, "c": 9.312}, "sites": [["Rh", "2a", 0, 0, 0.0005], ["Rh", "2a", 0, 0, 0.5], ["Rh", "4c", 0.2501, 0, 0.1664], ["Rh", "4c", 0.2524, 0, 0.6672], ["Rh", "4d", 0, 0.2499, 0.2501], ["Rh", "4e", 0.5, 0.2482, 0.5842], ["Rh", "8f", 0.2521, 0.2496, 0.9162], ["Ir", "2b", 0.5, 0, 0.8319], ["Cu", "2b", 0.5, 0, 0.333]], "relaxed_in": "r²SCAN", "starting_structure": "a calculated one from the Alexandria database"}, "ground_state": {"method": "r²SCAN", "program": "dft", "energy_above_hull_meV_per_atom": 42, "magnetic_order": "none"}, "notes_on_the_results": {"notes": ["By Löwdin's projections in the DFT code, Ir's d orbitals hold 7.85 electrons, and dxy + dx²−y² − (dxz + dyz)/2 − dz² is −0.16, with z along the axis of Vzz. These counts move charge from anions to cations, so they compare only between sites with like neighbours, and to about 0.03 electron. A positive imbalance makes Vzz more positive, but uneven p orbitals, which aren't counted, often outweigh it.", "The gradient at Ir is less sure than the known error says.", "At Rh1, Rh2, Rh3, Rh4, Rh5, Rh6, Rh7 and Cu, a coarser mesh of k-points may change the gradient by up to a quarter, or by 0.04 × 10²¹ V/m² where it is small.", "Where the asymmetry is near 1, Vzz's sign and axis say little."]}, "run_times": {"this_property": ["r²SCAN single point with electric field gradients (16 atoms, 1,008 k-points): 3.2 min on 4 vCPUs (Intel Xeon).", "r²SCAN single point with electric field gradients on a coarser k-mesh as a check (16 atoms, 480 k-points): 2.7 min on 4 vCPUs (Intel Xeon).", "r²SCAN single point (16 atoms, 1,080 k-points): 2.5 min on 16 vCPUs (Intel Xeon).", "Together these used 63 vCPU-minutes."]}}